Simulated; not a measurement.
{"formula": "Sr3Cu2In7", "space_group": "R-3m", "property": "relaxed structure and formation energy", "method": {"name": "r²SCAN", "program": "dft", "known_error": "On alloys and other crystals with few anions or none in our tests, it missed measured formation enthalpies by 0.05 eV per atom and volumes by 1.5% on average. Its competing phases and elements may have used any of our builds. Put on one zero, their energies agreed within 0.13 meV per atom in nine of ten, but about one magnetic run in fifty ended in another state."}, "notes": ["A learned potential took the relaxation's first steps, and DFT finished it. No distortion of lower symmetry was looked for, except any that an order of spins or orbitals brings, so the crystal may be unstable against one.", "The hull is built from a list of measured and predicted phases of these elements, in the same method. Most of those were relaxed by a learned potential and then loosely by DFT, which in a few left the potential's cell as it was.", "In our tests the cohesive energies of 22 transition metals missed by 0.4 eV per atom on average, and a compound carries its elements' errors in proportion.", "The states at the Fermi level are averaged over about 0.1 eV.", "A label such as Sr1 counts that element's sites, in the structure's order.", "The formation energy is relative to fcc Sr (ferromagnetic in r²SCAN, unlike the real metal; the moments lower that metal by about 8 meV per Sr atom), fcc Cu and tetragonal In.", "Our list of phases has no other structure of this formula, so none was compared."], "values": {"formation_energy_eV_per_atom": -0.388, "energy_above_hull_meV_per_atom": 95, "cohesive_energy_eV_per_atom": 2.88, "band_gap_eV": 0.0, "states_at_fermi_level_per_eV_per_atom": 0.41, "unenhanced_sommerfeld_coefficient_mJ_per_K2_per_mol_of_atoms": 0.96, "density_g_per_cm3": 6.48, "volume_Å3_per_atom": 25.51, "magnetic_order": "none", "dimensions_of_bonding": 3, "is_polar": false, "nearest_neighbours_Å": {"Cu–In": 2.7, "In–In": 3.03, "Sr–Cu": 3.57, "Sr–In": 3.62}, "neighbours": {"Sr1": "6 Cu at 3.57 Å, 12 In at 3.71 Å and 2 Sr at 3.95 Å", "Sr2": "12 In (6 at 3.62, 3 at 3.63 and 3 at 3.69 Å) and 4 Sr (3 at 3.82 and 1 at 3.95 Å)", "Cu": "6 In (3 at 2.70 and 3 at 2.76 Å), 3 Sr at 3.57 Å and 3 Cu at 3.57 Å", "In1": "6 In at 3.15 Å and 6 Sr at 3.63 Å [icosahedron]", "In2": "2 Cu at 2.70 and 2.76 Å, 5 In (2 at 3.03 and 3 at 3.15 Å) and 5 Sr (2 at 3.62, 1 at 3.69 and 2 at 3.71 Å)"}, "lowest_mixture_of_other_formulas": [{"formula": "SrIn2", "space_group": "P6_3/mmc", "share_of_atoms": 0.688, "formation_energy_eV_per_atom": -0.621, "structure_is_from": "the Materials Project"}, {"formula": "SrCu7In6", "space_group": "Cmcm", "share_of_atoms": 0.292, "formation_energy_eV_per_atom": -0.191, "structure_is_from": "the Materials Project"}, {"formula": "Cu", "share_of_atoms": 0.021}], "energy_above_that_mixture_meV_per_atom": 95}, "structure": {"cell": {"a": 6.176, "c": 27.797}, "sites": [["Sr", "3a", 0, 0, 0], ["Sr", "6c", 0, 0, 0.1422], ["Cu", "6c", 0, 0, 0.3359], ["In", "3b", 0, 0, 0.5], ["In", "18h", 0.1634, 0.8366, 0.2591]], "relaxed_in": "r²SCAN", "before_relaxation": {"source": "a calculated one from the Alexandria database", "space_group": "R-3m", "cell": {"a": 6.233, "c": 28.241}, "sites": [["Sr", "3a", 0, 0, 0], ["Sr", "6c", 0, 0, 0.1419], ["Cu", "6c", 0, 0, 0.3356], ["In", "3b", 0, 0, 0.5], ["In", "18h", 0.1636, 0.8364, 0.2587]]}}, "notes_on_the_results": {"notes": ["No moments survive from a start with parallel spins."]}, "run_times": {"relaxation_and_ground_state": ["The learned potential PET-MAD, first guess at the structure, which DFT may not use (12 atoms): 17 s on 4 vCPUs (AMD EPYC).", "r²SCAN single point, 4 runs (12 atoms): from 15 s (108 k-points, light settings) to 29 s (320 k-points) on 4 vCPUs (Intel Xeon), summing to 89 s.", "r²SCAN relaxation, 2 runs (12 atoms): 8 s (196 k-points, 5 steps) and 9 s (320 k-points, 4 steps) on 16 vCPUs (AMD EPYC).", "r²SCAN single point with band energies (12 atoms, 196 k-points, bands at 98 k-points): 20 s on 16 vCPUs (Intel Xeon).", "Together these used 17 vCPU-minutes."]}}